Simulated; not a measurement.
{"formula": "LiTiCoGe", "space_group": "F-43m", "property": "band gap", "method": {"name": "HSE06, without phonons or spin–orbit coupling, but for the values that name the coupling", "program": "our DFT code", "known_error": "In our tests on eight compounds of Cr, Fe, Co or Ni without moments, HSE06's gap was always wider than the measured one, by 0.5 to 2.3 eV, about as much as it lay above plain r²SCAN's."}, "structure": {"cell": {"a": 5.785}, "sites": [["Li", "4a", 0, 0, 0], ["Ti", "4c", 0.25, 0.25, 0.25], ["Co", "4b", 0.5, 0.5, 0.5], ["Ge", "4d", 0.75, 0.75, 0.75]], "relaxed_in": "r²SCAN", "starting_structure": "a calculated one from the Open Quantum Materials Database"}, "values": {"band_gap_eV": 1.85, "gap_type": "indirect", "valence_top_at": "L", "conduction_bottom_at": "X", "least_direct_gap_eV": 2.35, "least_direct_gap_at": "W", "band_gap_with_spin_orbit_eV": 1.84}, "ground_state": {"method": "r²SCAN", "program": "our DFT code", "energy_above_hull_meV_per_atom": 0, "band_gap_eV": 1.41, "magnetic_order": "none"}, "repeats": [{"of": "relaxation and ground state", "report": ["VASP relaxed LiTiCoGe again in r²SCAN, from our DFT code's structure but with its own starting spins, with VASP's own PAW files and energies of the elements. Our DFT code's values are in brackets.", "It has space group F-43m, with a = 5.784 Å (5.785 Å).", "Formation energy: −0.507 eV per atom (−0.505).", "Volume: 12.09 Å³ per atom (12.10).", "Gap in HSE06: 1.85 eV (1.85).", "Gap in r²SCAN: 1.41 eV (1.41).", "For the gap, VASP ran HSE06 on a coarse k-mesh. Its gap is corrected by the change in our DFT code's from that mesh to the ground state's, which is under 0.01 eV."], "run_times": {"this_calculation": ["The learned potential PET-OMat, finite-difference Hessian to precondition DFT's relaxation (4 atoms): 11 s on 4 vCPUs (AMD EPYC).", "Our DFT code, HSE06 single point with band energies (4 atoms, 4×4×4 k-mesh, bands at 3 k-points): 4 s on 16 vCPUs (AMD EPYC)."]}}, {"of": "a study of the band edges with spin–orbit coupling", "report": ["VASP calculated the crystal again in r²SCAN with spin–orbit coupling, self-consistently and with no atom moved. VASP's levels were taken at the k-points of our DFT code's edges. The bands without the coupling are our DFT code's, and so is the finding of which levels have opposed spins.", "Band gap with the coupling: 1.40 eV, indirect, from L to X.", "Without the coupling, neither edge is a threefold level that lies clear of the other bands, so no split-off energy is given.", "Spins at the valence edge: the band's two branches lie within 1 meV of each other. Near L they part by 2αk, with a linear coefficient α of 0.07 eV Å along [1 0 −1], under 0.05 roughly along [1 −3 1], and next to nothing at right angles to both.", "Spins at the conduction edge: the band's two branches lie within 1 meV of each other. Near X they have no splitting that is linear in k, or one with a coefficient under 0.05 eV Å. The fit gives about 0.037, which is too small for this tool to resolve."]}], "notes_on_the_results": {"notes": ["The gap with spin–orbit coupling is HSE06's, less the 0.01 eV that the coupling takes from the gap in r²SCAN on this structure."]}, "run_times": {"this_property": ["Our DFT code, HSE06 single point with band energies (4 atoms, 7×7×7 k-mesh, bands at 4 k-points): 7 s on 16 vCPUs (Intel Xeon 6975P-C).", "Our DFT code, r²SCAN+SOC single point with band energies (4 atoms, 6×6×6 k-mesh, with a search for the band edges over many further k-points): 9 s on 4 vCPUs (Intel Xeon).", "Together these used 2.5 vCPU-minutes.", "Of these, the runs added for a study of the band edges with spin–orbit coupling (methods run: r²SCAN+SOC) used 36 vCPU-seconds.", "A calculation may also rest on runs that weren't added for it."]}}